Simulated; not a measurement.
{"formula": "Cu2ZnGeSe4", "space_group": "I-42m", "property": "a calculation that gave no result", "of": {"calculation": "the study of a defect in DD-RSH-CAM", "settings": {"put": "vacancy", "on": "Se", "light": true}}, "method": {"name": "the study of a defect in DD-RSH-CAM, for the crystal as relaxed in r²SCAN", "program": "dft"}, "notes": ["The remaining notes are on the crystal's structure and ground state.", "Another structure of this formula, one from our own calculations in space group I-4, lies 5 meV per atom below the crystal.", "r²SCAN puts Cu's and Ag's filled d levels too high, so such a compound's gap is typically 0.6 to 1.1 eV too narrow, and can close."], "structure": {"cell": {"a": 5.58, "c": 11.187}, "sites": [["Cu", "4d", 0, 0.5, 0.25], ["Zn", "2a", 0, 0, 0], ["Ge", "2b", 0, 0, 0.5], ["Se", "8i", 0.2451, 0.2451, 0.3709]], "relaxed_in": "r²SCAN", "starting_structure": "a calculated one from the Materials Project"}, "ground_state": {"method": "r²SCAN", "program": "dft", "energy_above_hull_meV_per_atom": 8, "magnetic_order": "none"}, "notes_on_the_results": {"notes": ["In r²SCAN the crystal has almost no gap, so it has no permittivity from which to take a share of exact exchange."]}}